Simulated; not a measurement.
{"formula": "USn2F8", "space_group": "C2/m", "property": "orbital make-up of the electronic states", "method": {"name": "r²SCAN+rVV10, with Löwdin's projections of the states", "program": "our DFT code", "known_error": "In our tests on 61 crystals, our DFT code and VASP agreed within 0.05 eV on a centre and 1 point on a share nine times in ten, but another choice of orbitals often changes a share by 10 to 60% of itself, and typically moves a centre by 0.1 eV, or by 0.3 for an early metal's d and 0.7 for a metal's p."}, "notes": ["Our DFT code projects the states on free atoms' orbitals, made orthogonal by Löwdin's method, and our own script averages over energy, so counts and shares are approximate.", "A shell's centre is the mean energy of the middle 80% of its filled states, over all its element's atoms, and its marks are the means around their 10% and 90% points. Its count includes its share of the bonds, so a formally empty shell has one too.", "What a shell has below the lowest energy that is counted, as in the 2s bands of N, O and F, is left out, so its count can be short.", "Energies are from the valence-band top, and states are counted down to −12 eV, or −17 for Sn 5s. A shell may have gaps between its marks, so its centre is a mean and needn't be a level. Weight in a distant band can pull a mark far out, and the centre too.", "In reality the 5f states of U are much changed by spin–orbit coupling and by correlation, which are left out, so their figures are only a rough guide.", "The shares of the highest filled and the lowest empty state are means over any states that are degenerate with them. Those within 0.3 eV can differ, since a flatter band nearby can outweigh that state.", "The rest of the states lies in shells that aren't named, such as most elements' outer s, or in no orbital, as between the atoms. Most metals' empty p shells aren't projected on, so their neighbours' counts and shares take in part of that weight.", "The d shell of U is wide enough to take in part of the neighbours' states, so its weight in the filled states can be too high.", "These states are calculated without spin–orbit coupling, which would split Sn 5p.", "The remaining notes are on the crystal's structure and ground state.", "A partly filled 5f shell has several states in r²SCAN, and a calculation can end in one that is up to 0.1 eV per atom above the lowest, with another gap and another ranking of the magnetic orders. In our tests against measurement, r²SCAN bound uranium's fluorides and chlorides too strongly, by 0.06 to 0.24 eV per atom, and most at its highest valences.", "The ground state's moments on uranium are the spins alone, without the orbital moments that spin–orbit coupling brings. The real moments on uranium, and their order, may be quite different, or they may vanish.", "r²SCAN puts the filled 5f levels of uranium too high and the empty ones too low, so the real gap may be much wider than r²SCAN's, as it was by 1.5 to 2 eV in our tests of three dioxides.", "With spin–orbit coupling a gap in r²SCAN+rVV10 is usually too narrow, so it needn't be nearer the real one than the gap without.", "r²SCAN+rVV10 can choose the wrong magnetic order, or give one to a crystal that really has none."], "caution": "The crystal's structure or ground state is in some doubt; see the notes after the results.", "structure": {"cell": {"a": 14.686, "b": 4.063, "c": 5.745, "beta": 113.03}, "sites": [["U", "2a", 0, 0, 0], ["Sn", "4i", 0.3239, 0, 0.3533], ["F", "4i", 0.0983, 0, 0.4226], ["F", "4i", 0.1406, 0, 0.963], ["F", "4i", 0.2883, 0, 0.6773], ["F", "4i", 0.5028, 0, 0.7883]], "relaxed_in": "r²SCAN+rVV10", "starting_structure": "a calculated one from the Alexandria database"}, "values": {"filled_shells": {"U 6d": {"electrons_per_atom": 1.1, "centre_eV": -6.51, "lower_mark_eV": -7.4, "upper_mark_eV": -5.2}, "U 5f": {"electrons_per_atom": 2.7, "centre_eV": -1.17, "lower_mark_eV": -5.7, "upper_mark_eV": 0.0}, "Sn 5s": {"electrons_per_atom": 1.8, "centre_eV": -4.55, "lower_mark_eV": -8.4, "upper_mark_eV": -1.9}, "Sn 5p": {"electrons_per_atom": 0.7, "centre_eV": -5.67, "lower_mark_eV": -7.0, "upper_mark_eV": -2.1}, "F 2p": {"electrons_per_atom": 5.5, "centre_eV": -5.43, "lower_mark_eV": -7.1, "upper_mark_eV": -4.2}}, "shares_within_0.3_eV_of_the_valence_band_top_percent": {"U 5f": 95, "F 2p": 4, "the rest": 1}, "shares_within_0.3_eV_of_the_conduction_band_bottom_percent": {"U 5f": 91, "F 2p": 6, "Sn 5p": 1, "the rest": 1}, "shares_of_the_highest_filled_state_percent": {"U 5f": 90, "F 2p": 8, "Sn 5s": 1, "the rest": 1}, "shares_of_the_lowest_empty_state_percent": {"U 5f": 96, "F 2p": 3, "Sn 5p": 1}, "other_spins_edge_below_the_valence_band_top_eV": 1.81, "other_spins_edge_above_the_conduction_band_bottom_eV": 0.95, "top_and_bottom_have_opposite_spins": false}, "ground_state": {"method": "r²SCAN+rVV10", "program": "our DFT code", "energy_above_hull_meV_per_atom": 23, "magnetic_order": "ferromagnetic", "kind_of_order_is_decided_in_this_method": false}, "notes_on_the_results": {"notes": ["The remaining notes are on the crystal's structure and ground state.", "Started from a learned potential's guess instead, DFT relaxes the crystal into another form, with space group P-1 and 14.71 Å³ per atom, which is 8 meV per atom lower, and which the energy above the hull doesn't count.", "The magnetic order is undecided, since the lowest states are too close to rank with confidence."]}, "run_times": {"this_property": ["Our DFT code, r²SCAN+rVV10 single point with density of states (11 atoms, 245 k-points, 2,156-point k-mesh for the density of states, spin-polarised): 92 s on 16 vCPUs (Intel Xeon)."]}}